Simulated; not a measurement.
{"formula": "BaSc2F8", "space_group": "C2", "property": "piezoelectric response", "method": {"name": "r²SCAN, from the Berry phases and stresses of strained cells, the Born charges and the vibrations at Γ, at 0 K", "program": "dft", "known_error": "In our tests of r²SCAN on three crystals like wurtzite, d₃₃ was 2 to 20% from the measured one, and a soft crystal's coefficients, or those whose electrons' and atoms' parts largely cancel, can be much further off."}, "notes": ["The coefficients are the independent ones of one domain, in Voigt's notation, with x along a and y in the plane of a and b. e is for a held strain, and d for a free crystal. Both change sign in the inverted crystal.", "The remaining notes are on the crystal's structure and ground state.", "The gap of a halide in r²SCAN is typically 25 to 35% too narrow, by our tests."], "caution": "The crystal's structure or ground state is in some doubt; see the notes after the results.", "values": {"largest_longitudinal_e_C_per_m2": 0.63, "largest_longitudinal_d_pC_per_N": 10.3, "largest_shear_d_pC_per_N": 22.2, "size_of_hydrostatic_d_pC_per_N": 5.8, "largest_longitudinal_g_mV_m_per_N": 113, "largest_thickness_coupling_k2_percent": 5.8, "largest_shear_thickness_coupling_k2_percent": 11.0, "largest_clamped_film_e31f_C_per_m2": 0.67, "largest_harvesting_figure_GPa": 5.8, "e_C_per_m2": {"e14": -0.48, "e16": 0.14, "e21": 0.18, "e22": 0.63, "e23": 0.08, "e25": -0.13, "e34": -0.18, "e36": -0.24}, "d_pC_per_N": {"d14": -14.9, "d16": -2.4, "d21": -2.1, "d22": 10.3, "d23": -2.4, "d25": -3.2, "d34": -11.2, "d36": -14.6}, "elastic_constants_GPa": {"C11": 81.9, "C12": 36.2, "C13": 27.0, "C22": 74.2, "C23": 35.4, "C33": 85.0, "C44": 34.5, "C55": 24.0, "C66": 27.5, "C15": -14.6, "C25": -6.8, "C35": 7.3, "C46": -14.1}}, "structure": {"cell": {"a": 14.132, "b": 4.801, "c": 4.908, "beta": 100.45}, "sites": [["Ba", "2a", 0, 0, 0], ["Sc", "4c", 0.1909, 0.6351, 0.7115], ["F", "4c", 0.0836, 0.4651, 0.8593], ["F", "4c", 0.0965, 0.8905, 0.5067], ["F", "4c", 0.2002, 0.3684, 0.4047], ["F", "4c", 0.2013, 0.9147, 0.0374]], "relaxed_in": "r²SCAN", "starting_structure": "a calculated one from the Alexandria database"}, "ground_state": {"method": "r²SCAN", "program": "dft", "energy_above_hull_meV_per_atom": 23, "magnetic_order": "none"}, "notes_on_the_results": {"notes": ["The longitudinal e is largest in size along (x, y, z) = (−0.32, 0.92, 0.21), at +0.63 C/m². Of that, −0.07 comes from the electrons with the atoms held, and +0.70 from the atoms' shifts.", "A plate's most nearly longitudinal thickness vibration has a coupling k² of up to 5.8%, with the plate's normal along b. Along it, the static permittivity with the cell held is 9.7, and the stiffness against stretching is 74 GPa. A shear thickness vibration's k² is up to 11.0%, with the normal along (x, y, z) = (0.63, 0.00, 0.78). Its motion is along (x, y, z) = (0.00, 1.00, 0.00), with an e of 0.41 C/m² in size and a stiffness at zero field of 17.9 GPa. The static permittivity along that normal is 8.4.", "In a film that its substrate holds in the plane, the transverse coefficient e₃₁,f, which is the charge on its faces for a stretch in the plane, is up to 0.67 C/m² in size, with the film's normal along (x, y, z) = (0.78, 0.39, 0.50). With that normal, e₃₁,f is +0.67 C/m² for a stretch along (x, y, z) = (0.01, 0.78, −0.62), against −0.07 for one across that. Of the +0.67, +0.04 comes from the electrons with the atoms held, and +0.63 from the atoms' shifts. The harvesting figure e₃₁,f²/ε is up to 5.8 GPa, with the normal along (x, y, z) = (0.66, 0.47, 0.59), where the film's relative permittivity is 8.8.", "In size, the largest longitudinal d is 10.3 pC/N, along b. The largest voltage coefficient g of a plate with electrodes on its faces, which is d over the free crystal's permittivity, both along its normal, is 113 mV m/N, along b. The largest shear coefficient of any cut is 22.2 pC/N in size, with the field along (x, y, z) = (0.60, 0.00, 0.80), and the shear in a plane that contains the field. The hydrostatic coefficient, which is the polarisation that an equal pressure on all sides gives, is 5.8 pC/N in size. For a field along the polar axis, in whichever sense gives the larger result, the least of the three principal strain coefficients is −3.9 pC/N.", "The remaining notes are on the crystal's structure and ground state.", "Another structure of this formula, one built by analogy with a form of BaY₂F₈, in space group C2/m, lies 7 meV per atom below the crystal."]}, "run_times": {"this_property": ["r²SCAN DFPT Γ-point phonons, permittivity and Born charges with their ground state (11 atoms, 60 k-points, further k-points of its own for the field's response): 38 s on 16 vCPUs (Intel Xeon).", "r²SCAN single point with Berry-phase polarisation, 9 runs (11 atoms, 5×5×5 k-mesh): 13 to 31 s each on 4 vCPUs, summing to 2.6 min.", "Together these used 21 vCPU-minutes."]}}